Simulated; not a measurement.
{"formula": "Sr2NiZnN", "space_group": "P4/mmm", "property": "magnetic moments under pressure", "method": {"name": "r²SCAN, from cells of slightly less and more volume with the shape and atoms relaxed, at 0 K", "program": "dft", "known_error": "In our tests of r²SCAN on three strongly magnetic metals, the net moment's fall with pressure was within 12% of the measured one in two of them, but three times too small in YFe₂, and in 29 crystals whose d ln m/d ln V was 1 or more, another meta-GGA found no magnetic order in half, and typically differed by a factor of two in the rest."}, "notes": ["The remaining notes are on the crystal's structure and ground state.", "r²SCAN can give a metal moments that are too large, or that the real one lacks, and can choose the wrong order."], "caution": "The crystal's structure or ground state is in some doubt; see the notes after the results.", "values": {"log_moment_slope_with_log_volume": 1.21, "hydrostatic_bulk_modulus_GPa": 58.4}, "structure": {"cell": {"a": 5.404, "c": 3.61}, "sites": [["Sr", "2e", 0, 0.5, 0.5], ["Ni", "1a", 0, 0, 0], ["Zn", "1c", 0.5, 0.5, 0], ["N", "1b", 0, 0, 0.5]], "relaxed_in": "r²SCAN", "starting_structure": "a calculated one from the Alexandria database"}, "ground_state": {"method": "r²SCAN", "program": "dft", "energy_above_hull_meV_per_atom": 128, "magnetic_order": "antiferromagnetic", "kind_of_order_is_decided_in_this_method": false}, "notes_on_the_results": {"notes": ["With 2% less and more volume (steps of 0.02 in ln V), and the shape and atoms relaxed, in the same magnetic order, the pressure changes by +1.22 and −1.12 GPa, which is a bulk modulus of 58.4 GPa. Each 1% of volume changes a by 0.41% and c by 0.18%.", "The integral of the spin density's size, which is 0.24 μB per atom, changes by −2.35% when squeezed and by +2.47% when stretched, so d ln m/d ln V is 1.21.", "The remaining notes are on the crystal's structure and ground state.", "The magnetic order is undecided, since the lowest states are too close to rank with confidence."]}, "run_times": {"this_property": ["r²SCAN relaxation in a fixed cell, 5 runs (10 atoms, 448 k-points, spin-polarised, 1 step): 8 to 25 s each on 16 vCPUs, summing to 87 s."]}}